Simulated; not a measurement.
{"formula": "EuV2O6(IO3)", "space_group": "Pbcm", "property": "magnetic ordering temperature, exchange couplings and magnons", "method": {"name": "r²SCAN+U (U = 5.4 eV on Eu) linear response, with a classical Monte Carlo", "program": "The DFT code and UppASD 6.0.2", "known_error": "Our tests had too few crystals with such spins to give its error."}, "notes": ["These values belong to the calculated collinear order, which may well not be the real one, and another order would have others.", "The spins are turned slightly, with all the electrons free to relax, and the energy is mapped on E = −Σ J e·e over pairs of unit vectors, so a positive J favours parallel spins.", "The response is on a k-mesh of 20 points, with 1052 empty bands and a smearing of 0.05 eV.", "The Curie–Weiss temperature is much rougher than an ordering temperature, and can have the wrong sign where couplings compete.", "With the same couplings, quantum spins S would have mean-field and Curie–Weiss temperatures (S + 1)/S times as large as these classical ones.", "The model leaves out the spins' dipolar energy, which matters where they order at a few kelvin.", "With a U the couplings and magnons may still be too strong. Classical spins order too low, which can hide that in the temperature.", "The values leave out spin–orbit coupling.", "The remaining notes are on the crystal's structure and ground state.", "r²SCAN puts Eu's filled 4f levels too high, which narrows the gap of a compound of divalent Eu or closes it, and its volume can be 5% too small. It also binds trivalent Eu too weakly, by about 0.6 eV for each Eu atom beyond its usual error, in our test against measurement.", "Beside the open 4f shell of trivalent Ce, Eu or Yb, the gap in r²SCAN usually opens at the 4f levels, and was 4 to 8 times too narrow in our tests on five oxides.", "r²SCAN can choose the wrong magnetic order, or give one to a crystal that really has none."], "caution": "Some of these results are doubtful; see the notes after them.", "values": {"curie_temperature_K": null}, "structure": {"cell": {"a": 6.971, "b": 14.329, "c": 7.187}, "sites": [["Eu", "4d", 0.1499, 0.0463, 0.25], ["V", "4c", 0.4642, 0.25, 0], ["V", "4d", 0.1765, 0.7708, 0.25], ["I", "4d", 0.2962, 0.4446, 0.25], ["O", "4c", 0.7422, 0.25, 0], ["O", "4d", 0.0066, 0.6921, 0.25], ["O", "4d", 0.0779, 0.8754, 0.25], ["O", "4d", 0.4721, -0.0012, 0.25], ["O", "4d", 0.4672, 0.7795, 0.25], ["O", "8e", 0.1733, 0.5122, 0.0691], ["O", "8e", 0.3297, 0.1575, 0.0454]], "relaxed_in": "r²SCAN", "starting_structure": "a measured one from the Crystallography Open Database"}, "ground_state": {"method": "r²SCAN", "program": "dft", "energy_above_hull_meV_per_atom": 8, "magnetic_order": "ferromagnetic", "kind_of_order_is_decided_in_this_method": false}, "notes_on_the_results": {"notes": ["None of the figures below is given as a value, since its Eu has the moment of the trivalent ion, whose real orbital moment cancels its spin, so that the real crystal may lack the model's spins on Eu.", "In this calculation it is an insulator. Its spins are Eu 6.00 μB, with what they induce around them.", "The chief couplings in meV, each with the first atom's number of such neighbours: Eu–Eu +0.12 (1 at 4.36 Å), +0.06 (1 at 4.36 Å), −0.03 (2 at 7.19 Å).", "All of one atom's couplings add up to: Eu +0.15 meV. The model fades them out between 7 and 14 Å, and each sum is of the faded ones, though the chief couplings are given whole. Pairs that the crystal's symmetry relates have different couplings in this order, which no Heisenberg model on a rigid lattice would give. One cause may be that the order strains the cell, so that the pairs' lengths differ from those listed by up to 0.05 Å. The couplings are therefore averaged, and then add up to: Eu +0.15 meV.", "Cooled in UppASD, the model ends in a spiral with a period of about 32 Å, under 0.01 meV per spin below this order. That gain is 4.9% of the cooled state's energy. In that state the Eu–Eu pairs at 4.36 Å that are parallel in this order have a mean cosine of +0.76, and the Eu–Eu pairs at 7.19 Å that are parallel in this order have a mean cosine of +0.17. That is for the averaged couplings. With those that were calculated, a small turn lowers this order's energy.", "In a classical Monte Carlo (UppASD) the cooled state orders at 0.18 K, against 0.60 K in mean field. That state isn't the collinear order that was calculated. Couplings from small turns may not hold so far from the calculated order, so they suggest only that turning some spins would lower it. The Curie–Weiss temperature is +0.57 K for these classical spins.", "In our tests this response put near neighbours' couplings up to about 4 meV too far in favour of the order that it started from. With couplings as weak as these, that can decide whether the order is stable, and raise its temperature and its magnons' energies and speeds.", "The remaining notes are on the crystal's structure and ground state.", "Its Eu has a moment of about 6 μB, which marks it as trivalent, or nearly so. The real trivalent ion has no moment in its ground state, since its orbital moment, which is left out here, cancels its spin. r²SCAN also puts its one empty majority-spin 4f level at or just above the Fermi level, which closes any real gap or makes it far too narrow.", "The magnetic order is undecided, since the lowest states are too close to rank with confidence.", "A distortion to a lower symmetry shifts atoms by up to 0.03 Å, which is averaged out in the structure that is given.", "The ground state's band edges weren't searched for again with spin–orbit coupling, so its gap with that may be too wide."]}, "run_times": {"this_property": ["r²SCAN+U single point (104 atoms, 10 k-points, spin-polarised, light settings): 51 s on 16 vCPUs (Intel Xeon).", "r²SCAN+U single point with exchange couplings (104 atoms, 20 k-points, spin-polarised): 60 min on 32 vCPUs (AMD EPYC).", "UppASD, classical Heisenberg Monte Carlo temperature scan with the model's ground state (8 spins and 240 couplings per cell, supercells of some thousands of spins): 37 s on 16 vCPUs (AMD EPYC).", "Together these used 33 vCPU-hours."]}}